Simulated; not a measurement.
{"molecule": "Al(OiPr)", "what": "The cross section and rate for the ionisation of isopropoxoaluminium by electrons, with its polarisability, in the gas", "formula": "C3H7AlO", "ligands": {"OiPr": "isopropoxo"}, "about": "Each species is calculated as one molecule in vacuum, in its lowest form found. Molecules are chosen to fill series, and some have never been made.", "series": ["The ions of M(OiPr), in the gas", "The ions of AlX, in the gas", "The ions of AlHₙ(OiPr), in the gas", "The ions of AlMeₙ(OiPr), in the gas", "The ions of AlClₙ(OiPr), in the gas", "The ions of Al(OiPr)ₙ, in the gas"], "method": {"structure": "The lowest form found of the neutral, a singlet, from starts that the learned potential OrbMol-v2 proposed. It was relaxed in ωB97X-D3(BJ), in PySCF.", "cross_section": "The binary-encounter-Bethe (BEB) model of Kim and Rudd (Phys. Rev. A 50, 3954), a formula with no fitted constant, on the binding and kinetic energies of Hartree–Fock orbitals from PySCF 2.15.1. Those are in def2-TZVP. The level with the largest share (96%) of the orbital that ωB97X-D3(BJ)'s ion lacks is moved to ωB97M-V's vertical ionisation energy, as is any that lies above that, and the others keep Hartree–Fock's energies, which are often too deep. The rates depend strongly on those levels, so they're rougher than the peak. It's the total over all the ions that a collision gives, but leaves out excitation followed by autoionisation. Orbitals of like energies are listed together. Atoms beyond Ne have that basis uncontracted, and SBKJC core potentials, after Huo and Kim (Chem. Phys. Lett. 319, 576). Ionisation from those cores is left out.", "on_G₀W₀'s_levels": "The same sum, on ωB97X-D3(BJ)'s orbitals in that basis, with their binding energies from PySCF's G₀W₀ (density-fitted, by analytic continuation), and with no level moved. Each estimates a band of the photoelectron spectrum, without spin–orbit coupling, though beyond about 20 eV a real band often breaks up into satellites. Levels that DFT puts deeper than 40 eV only keep DFT's energies, and are marked so. A level's make-up is Löwdin's, in the free atoms' orbitals.", "dipole_and_polarisability": "ωB97M-V without its VV10 term, in PySCF, with all electrons in x2c-TZVPPall and diffuse functions. The polarisability is the electronic part alone, from the dipole in small static fields."}, "checks_against_measurements": ["On 13 measured peak cross sections of main-group molecules (etchants, CO2 and halides of Si, Ga, Ge and Sn), BEB on Hartree–Fock's levels is off by a mean of 1.54 Å² (20.6%), and it misses the limits that were set beforehand (20% in values, 50% in their differences, and 85% of those with the right sign). Its mean signed error is -9.8%, and its largest is 3.71 Å². Its differences between related molecules are 38% off, and 10 of the 11 that are clearly not zero have the right sign. On those 13, BEB on G₀W₀'s levels is off by 22.7%, and misses the limits too. On 7 more (alcohols, oxides of nitrogen and C2H2), which are too few to judge, the two are off by 12.5% and 20.6%, or 16.1% and 19.5% with a rough value for SiMe4.", "The rates, and the cross sections away from the peak, aren't checked.", "On 240 measured photoelectron bands up to 20 eV, of 50 small closed-shell molecules with no metal (matched in order), G₀W₀ is off by a mean of 0.24 eV (1.6%) and at most 1.0 eV, which passes the limit of 3% that was set beforehand. On 58 measured first bands of closed shells, many with heavy atoms, G₀W₀ is off by a mean of 0.15 eV (1.3%) and at most 0.5 eV, which passes the limit of 3% that was set beforehand. Radicals' aren't checked.", "On 16 measured polarisabilities (of hydrides, halides, three metallocenes and OsO4), ωB97M-V is off by a mean of 0.31 Å³ (3.6%), which passes the limit of 6% that was set beforehand, as do its trends. It had no case like this one, so this counts as unchecked."], "vertical_ionisation_energy_eV": {"ωB97M-V": 8.82, "PBE0-D3(BJ)": 8.63, "r²SCAN-D4": 8.45, "B2GP-PLYP-D3(BJ)": 8.6, "CCSD(T)": 8.72}, "Hartree–Fock_orbitals_[binding_eV,kinetic_eV,electrons]": [[8.4, 10.1, 2, "moved to the ionisation energy"], [11.8, 48.1, 4], [13.8, 34.3, 2], [14.2, 36.1, 2], [14.7, 27.3, 2], [14.9, 33.6, 2], [16.2, 35.6, 2], [17.0, 33.0, 2], [18.2, 35.1, 2], [21.9, 40.7, 2], [25.5, 35.2, 2], [28.2, 40.6, 2], [36.0, 68.8, 2], [305.7, 435.9, 6], [558.5, 794.3, 2]], "BEB_cross_section_Å²": {"10 eV": 0.374, "12 eV": 1.01, "15 eV": 2.29, "20 eV": 5.01, "30 eV": 8.84, "50 eV": 11.9, "70 eV": 12.4, "100 eV": 12.0, "200 eV": 9.43, "500 eV": 5.5, "1000 eV": 3.33}, "its_peak": {"eV": 71, "Å²": 12.4}, "BEB_rate_coefficient_for_Maxwellian_electrons_m³_per_s": {"kT = 2 eV": {"value": 5.2e-16, "with_the_methods'_highest_and_lowest_ionisation_energies": [5.2e-16, 6.4e-16]}, "kT = 3 eV": {"value": 3.4e-15, "with_the_methods'_highest_and_lowest_ionisation_energies": [3.4e-15, 4e-15]}, "kT = 5 eV": {"value": 1.9e-14, "with_the_methods'_highest_and_lowest_ionisation_energies": [1.9e-14, 2.1e-14]}, "kT = 10 eV": {"value": 9.2e-14, "with_the_methods'_highest_and_lowest_ionisation_energies": [9.2e-14, 9.6e-14]}}, "on_G₀W₀'s_levels": {"G₀W₀_levels_[binding_eV,kinetic_eV,electrons,make-up]": [[8.8, 12.1, 2, "76% Al 3s"], [10.6, 51.2, 4, "58% O 2p, 23% C 2p"], [13.1, 34.9, 4, "49% C 2p, 32% H 1s"], [14.0, 27.8, 2, "59% C 2p, 37% H 1s"], [14.0, 33.9, 2, "49% C 2p, 29% H 1s"], [14.9, 34.2, 2, "59% C 2p"], [15.8, 32.4, 2, "61% C 2p, 20% H 1s"], [16.8, 35.1, 2, "46% C 2p, 28% O 2p"], [19.7, 41.9, 2, "25% C 2s, 24% H 1s"], [22.6, 36.1, 2, "48% C 2s, 33% H 1s"], [24.6, 42.4, 2, "51% C 2s, 22% H 1s"], [30.3, 68.4, 2, "63% O 2s"], [279.8, 435.5, 6, "99% C 1s", "DFT's"], [522.3, 793.8, 2, "100% O 1s", "DFT's"]], "BEB_cross_section_Å²": {"10 eV": 0.365, "12 eV": 1.18, "15 eV": 2.76, "20 eV": 5.9, "30 eV": 10.1, "50 eV": 13.4, "70 eV": 13.9, "100 eV": 13.3, "200 eV": 10.4, "500 eV": 6.04, "1000 eV": 3.64}, "its_peak": {"eV": 69, "Å²": 13.9}, "BEB_rate_coefficient_for_Maxwellian_electrons_m³_per_s": {"kT = 2 eV": 5.8e-16, "kT = 3 eV": 4e-15, "kT = 5 eV": 2.3e-14, "kT = 10 eV": 1.1e-13}, "agreement": "Its first level, at 8.78 eV, is within 1% of ωB97M-V's vertical ionisation energy. Its peak is 12% above that on Hartree–Fock's levels, and its rate at kT = 3 eV is 16% above theirs."}, "in_ωB97M-V": {"dipole_moment_D": 0.98, "mean_polarisability_Å³": 12.2}, "atoms_in_ωB97X-D3(BJ)_Å": "Al 0.000 0.000 0.000; C 2.203 2.111 2.351; C 1.772 2.348 0.910; C 0.984 3.643 0.757; O 0.996 1.265 0.463; H 2.758 1.174 2.434; H 2.842 2.926 2.704; H 1.325 2.053 3.000; H 2.667 2.403 0.278; H 1.587 4.502 1.063; H 0.680 3.783 -0.282; H 0.085 3.609 1.380", "run_times": ["ωB97X-D3(BJ) relaxations of a neutral species, with its vibrations, and its single points in four functionals and with spin–orbit coupling, and its ions at that structure, its Hartree–Fock orbitals and its dipole in small fields, in PySCF (12 atoms): 604 s on 4 vCPUs (AMD EPYC).", "ωB97X-D3(BJ) single points of a neutral and its cation, with the neutral's Hartree–Fock orbitals and G0W0 levels, in PySCF (12 atoms): 76 s on 4 vCPUs (Intel Xeon)."]}